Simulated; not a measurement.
{"formula": "VFe4", "space_group": "I4/m", "property": "orbital make-up of the electronic states", "method": {"name": "r²SCAN, with Löwdin's projections of the states", "program": "our DFT code", "known_error": "In our tests on 61 crystals, our DFT code and VASP agreed within 0.05 eV on a centre and 1 point on a share nine times in ten, but another choice of orbitals often changes a share by 10 to 60% of itself, and typically moves a centre by 0.1 eV, or by 0.3 for an early metal's d and 0.7 for a metal's p."}, "notes": ["Our DFT code projects the states on free atoms' orbitals, made orthogonal by Löwdin's method, and our own script averages over energy, so counts and shares are approximate.", "A shell's centre is the mean energy of the middle 80% of its filled states, over all its element's atoms, and its marks are the means around their 10% and 90% points. Its count includes its share of the bonds, so a formally empty shell has one too.", "Energies are from the Fermi level, and states are counted down to −12 eV, or −17 for V 3d. A shell may have gaps between its marks, so its centre is a mean and needn't be a level. Weight in a distant band can pull a mark far out, and the centre too.", "Densities of states are of both spins, and are converged to about 5%, except beside narrow peaks and in dips. Those at the Fermi level are averaged over about 0.1 eV, so beside a steep edge they take in its tail.", "The rest of the states lies in shells that aren't named, such as most elements' outer s, or in no orbital, as between the atoms. Most metals' empty p shells aren't projected on, so their neighbours' counts and shares take in part of that weight.", "The remaining notes are on the crystal's structure and ground state.", "r²SCAN puts the magnetic metals Cr, Fe and Co too low in energy beside many of their compounds, so one that has been made can seem unstable, most of all where that element is among its competing phases.", "r²SCAN can give a metal moments that are too large, or that the real one lacks, and can choose the wrong order."], "structure": {"cell": {"a": 6.412, "c": 2.909}, "sites": [["V", "2a", 0, 0, 0], ["Fe", "8h", 0.1976, 0.3996, 0]], "relaxed_in": "r²SCAN", "starting_structure": "a calculated one from the Alexandria database"}, "values": {"filled_shells": {"V 3d": {"electrons_per_atom": 3.9, "centre_eV": -2.34, "lower_mark_eV": -4.2, "upper_mark_eV": -0.7}, "Fe 3d": {"electrons_per_atom": 6.8, "centre_eV": -2.53, "lower_mark_eV": -4.4, "upper_mark_eV": -0.9}}, "states_at_the_fermi_level_per_eV_per_atom": 0.43, "mean_states_per_eV_per_atom_in_ranges_from_the_fermi_level": {"−1.5 to 0 eV": 1.15, "−0.3 to 0 eV": 0.48, "0 to 0.3 eV": 0.43, "0 to 1.5 eV": 0.65}, "shares_at_the_fermi_level_percent": {"Fe 3d": 53, "V 3d": 25, "the rest": 22}, "states_at_the_fermi_level_per_eV_per_atom_of_its_element": {"V 3d": 0.52, "Fe 3d": 0.28}}, "ground_state": {"method": "r²SCAN", "program": "our DFT code", "energy_above_hull_meV_per_atom": 9, "magnetic_order": "ferrimagnetic"}, "notes_on_the_results": {"notes": ["Within 1.5 eV of the Fermi level the density of states, per eV and atom and averaged over about 0.1 eV, is highest (1.65) at −1.10 eV. Within 1.5 eV of the Fermi level it is lowest (0.42) at −0.05 eV."]}, "run_times": {"this_property": ["Our DFT code, r²SCAN single point with density of states (5 atoms, 13×13×13 k-mesh, 25×25×25 k-mesh for the density of states, spin-polarised): 83 s on 16 vCPUs (AMD EPYC)."]}}